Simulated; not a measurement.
{"formula": "SrPt6B4", "space_group": "P-3m1", "property": "relaxed structure and formation energy", "method": {"name": "r²SCAN", "program": "our DFT code", "known_error": "On alloys and other crystals with few anions or none in our tests, it missed measured formation enthalpies by 0.05 eV per atom and volumes by 1.5% on average. Its competing phases and elements may have used any of our builds. Put on one zero, their energies agreed within 0.13 meV per atom in nine of ten, but about one magnetic run in fifty ended in another state."}, "notes": ["A learned potential took the relaxation's first steps, and DFT finished it. No distortion of lower symmetry was looked for, except any that an order of spins or orbitals brings, so the crystal may be unstable against one.", "The values with spin–orbit coupling rest on a further run, with no atom moved. All the others leave it out. In our tests on six compounds, our DFT code and VASP differed by 0.01 eV per atom on average in the coupling's effect on the formation energy.", "The hull is built from a list of measured and predicted phases of these elements, in the same method. Most of those were relaxed by a learned potential and then loosely by DFT, which in a few left the potential's cell as it was.", "In our tests the cohesive energies of 22 transition metals missed by 0.4 eV per atom on average, and a compound carries its elements' errors in proportion.", "The states at the Fermi level are averaged over about 0.1 eV.", "A label such as B1 counts that element's sites, in the structure's order.", "The formation energy is relative to fcc Sr (ferromagnetic in r²SCAN, unlike the real metal; the moments lower that metal by about 8 meV per Sr atom), fcc Pt and α-rhombohedral B.", "Our list of phases has no other structure of this formula, so none was compared.", "The relaxed crystal is itself among the listed phases, one from the Materials Project."], "values": {"formation_energy_eV_per_atom": -0.486, "energy_above_hull_meV_per_atom": 35, "cohesive_energy_eV_per_atom": 6.0, "band_gap_eV": 0.0, "states_at_fermi_level_per_eV_per_atom": 0.27, "unenhanced_sommerfeld_coefficient_mJ_per_K2_per_mol_of_atoms": 0.63, "density_g_per_cm3": 12.49, "volume_Å3_per_atom": 15.72, "magnetic_order": "none", "formation_energy_with_spin_orbit_eV_per_atom": -0.458, "band_gap_with_spin_orbit_eV": 0.0, "states_at_fermi_level_with_spin_orbit_per_eV_per_atom": 0.3, "dimensions_of_bonding": 3, "is_polar": false, "nearest_neighbours_Å": {"B–B": 1.86, "Pt–B": 2.17, "Sr–Pt": 3.35}, "neighbours": {"Sr": "12 Pt at 3.35 Å", "Pt": "4 B (2 at 2.17, 1 at 2.33 and 1 at 2.34 Å), 4 Pt (1 at 2.66, 1 at 2.67 and 2 at 2.75 Å) and 2 Sr at 3.35 Å", "B1": "1 B at 1.86 Å and 6 Pt (3 at 2.17 and 3 at 2.33 Å)", "B2": "1 B at 1.86 Å and 6 Pt (3 at 2.17 and 3 at 2.34 Å)"}, "lowest_mixture_of_other_formulas": [{"formula": "SrPt6B2", "space_group": "P6/mmm", "share_of_atoms": 0.584, "formation_energy_eV_per_atom": -0.614, "structure_is_by_analogy": true}, {"formula": "Pt2B", "space_group": "Pnnm", "share_of_atoms": 0.234, "formation_energy_eV_per_atom": -0.285, "structure_is_by_analogy": true}, {"formula": "SrB6", "space_group": "Pm-3m", "share_of_atoms": 0.182, "formation_energy_eV_per_atom": -0.527, "structure_is_from": "the Materials Project"}], "energy_above_that_mixture_meV_per_atom": 35}, "structure": {"cell": {"a": 6.152, "c": 5.277}, "sites": [["Sr", "1a", 0, 0, 0], ["Pt", "6i", 0.4822, 0.5178, 0.2509], ["B", "2d", "1/3", "2/3", 0.573], ["B", "2d", "1/3", "2/3", 0.9248]], "relaxed_in": "r²SCAN", "before_relaxation": {"source": "a calculated one from the Materials Project", "space_group": "P-3m1", "cell": {"a": 6.167, "c": 5.273}, "sites": [["Sr", "1a", 0, 0, 0], ["Pt", "6i", 0.4818, 0.5182, 0.2508], ["B", "2d", "1/3", "2/3", 0.5745], ["B", "2d", "1/3", "2/3", 0.9234]]}}, "notes_on_the_results": {"notes": ["No lower state came from starting with parallel spins."]}, "run_times": {"relaxation_and_ground_state": ["The learned potential PET-MAD, first guess at the structure, which DFT may not use (11 atoms): 18 s on 4 vCPUs (AMD EPYC).", "Our DFT code, r²SCAN single point, 5 runs (11 atoms): from 9 s (243 k-points, light settings) to 20 s (640 k-points) on 4 vCPUs (AMD EPYC), summing to 70 s.", "Our DFT code, r²SCAN relaxation (11 atoms, 252 k-points, 7 steps): 10 s on 16 vCPUs (AMD EPYC).", "Our DFT code, r²SCAN single point with band energies (11 atoms, 384 k-points, bands at 162 k-points): 11 s on 16 vCPUs (AMD EPYC).", "Our DFT code, r²SCAN single point with density of states (11 atoms, 150 k-points, 1,200-point k-mesh for the density of states): 13 s on 16 vCPUs (AMD EPYC).", "Our DFT code, r²SCAN+SOC single point with density of states (11 atoms, 150 k-points, 1,200-point k-mesh for the density of states): 27 s on 16 vCPUs (AMD EPYC).", "Together these used 22 vCPU-minutes."]}}